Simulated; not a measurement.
{"material": "amorphous HfSiO₄", "defect": "interstitial F", "method": "These results are calculated by density functional theory, in the hybrid HSE06 unless a key names another functional. The film is modelled by 6 periodic cells, with no surface, which were chosen from 8 for a low energy, a wide gap and few dangling bonds. First the learned potential PET-MAD-S 1.6 quenched them from the melt at about 70 K/ps, with springs to keep hot anions from pairing. r²SCAN then aged each by keeping whichever of over 100 local disturbances lowered it, and r²SCAN+rVV10 relaxed it to zero stress. Plain r²SCAN then relaxed its atoms once more. Each site is a random hollow of a cell. The film only relaxes about the defect, and isn't melted or annealed with it, so an impurity that was there during growth may be bonded otherwise. The search can move the defect by a bond or more, and to another place at each charge. Our plane-wave PAW DFT code relaxed each charge at fixed volume and spin, first in r²SCAN (500 eV) from distorted starts and from the neighbouring charges' structures, and then in HSE06 (450 eV) from the best of those, at Γ. Spin–orbit coupling and zero-point motion are left out. Charged cells have Kumagai and Oba's correction, and vertical levels that of Gake et al., both in our own code, with the film's dielectric constants from perturbation theory in r²SCAN, at Γ in one to three of its cells.", "known_error": "In our tests, mostly on vacancies, H and main-group guests in oxides and nitrides, a site's thermodynamic level in HSE06 moved by 0.05 eV in VASP at the same structures (root mean square), by 0.2 in a cell four times as large, and by 0.2 with 60% more starts, which moved a mean of six sites by 0.1. Most hardly moved, and a few by 1 eV or more. Those starts moved HSE06's vertical levels by 0.4 eV, and formation energies in both HSE06 and r²SCAN by 0.2, apart from two sites in Si₃N₄. Where we compared them, HSE06's gaps of such cells lay from about 1.5 eV under measured ones (SiO₂ and AlN) to about 1 over (Nb₂O₅), so whether a level near an edge is in a real film's gap isn't settled.", "check_against_measurements": "In HSE06, eleven vertical levels in amorphous oxides were 0.9 eV from measured absorption, photoemission and detrapping energies (root mean square), which misses our bar of 0.6, though an absorption also has the attraction that these leave out. The error in a change was 1.2 eV, against 2.1 for predicting none. HSE06's thermodynamic levels in two silicate glasses failed against redox potentials in melts: under 80% of pairs were in order, and changes were worse than predicting none. A melt compensates each charge and these cells don't, and the errors follow the defect's charge, by about 1 eV for each unit.", "definitions": "A level is the Fermi level at which two relaxed charges are equal in energy, whatever barrier lies between them. A vertical level keeps the atoms of its first charge, and has no attraction between electron and hole. Each method's edges are its own highest filled and lowest empty levels of the same cell with nothing added. They can be tail states, and they and the film's own traps can lie on the miscoordinated atoms that a fast quench leaves. U is the level at which a charge gains an electron less that at which it loses one. It is given only at sites where every carrier is on or beside the defect, so its mean needn't be the difference of the mean levels. A carrier counts as spread if under about half of it lies in a sphere of 15 atoms' volume. So small a cell can't hold a shallow, hydrogen-like state. A state with no unpaired electron is spin-restricted. Each method has its own state of each charge, which is the lowest that it found, except that one with a spread carrier has to be 0.7 eV lower to count, and one with a carrier trapped elsewhere 0.5 eV. Charges that weren't tried can be lower, as the film itself can trap further carriers. A bond is any contact within 0.45 Å of the covalent radii's sum that no third atom bridges at over 80°. Formation energies have the Fermi level at the method's own valence edge, and exchange atoms with F₂ molecules. They leave out what the glass itself gained, where undoing the defect shows a gain. An atom's spin or share is that in its Voronoi cell.", "charges_tried": ["0", "−1"], "site": "2 of 6", "place_angstrom": [4.82, 1.84, 7.41], "the_host_cells_atoms_by_number_of_bonds_in_r2scan": {"Hf": {"5": 3, "6": 8, "7": 5, "8": 2}, "O": {"2": 35, "3": 32, "4": 5}, "Si": {"4": 18}}, "structure_before_relaxing_made_from_the_r2scan_host": {"lattice_angstrom": [[11.216, -0.168, -0.146], [-0.168, 11.274, -0.493], [-0.139, -0.49, 11.715]], "positions_angstrom": {"Hf1": [1.93, 1.25, 8.39], "Hf2": [2.91, 9.06, 1.54], "Hf3": [10.09, 8.39, 4.92], "Hf4": [0.16, 4.84, 1.02], "Hf5": [9.53, 5.81, 10.0], "Hf6": [2.87, 10.13, 9.76], "Hf7": [6.29, 4.38, 2.33], "Hf8": [3.73, 6.86, 9.02], "Hf9": [10.75, 9.46, 1.72], "Hf10": [5.75, 0.67, 1.84], "Hf11": [1.45, 8.65, 7.02], "Hf12": [9.83, 2.53, 3.53], "Hf13": [9.43, 9.12, 8.58], "Hf14": [6.83, 5.53, 8.17], "Hf15": [1.08, 7.36, 10.75], "Hf16": [6.08, 7.21, 0.32], "Hf17": [0.97, 0.13, 5.03], "Hf18": [6.47, 8.53, 9.3], "O19": [9.74, 5.62, 2.14], "O20": [7.27, 0.01, 6.18], "O21": [1.06, 9.47, 5.3], "O22": [1.35, 10.7, 2.19], "O23": [5.61, 6.73, 10.04], "O24": [9.31, 8.12, 2.23], "O25": [11.22, 6.27, -0.28], "O26": [7.49, 9.39, 7.6], "O27": [4.58, 8.04, 1.12], "O28": [2.6, 1.83, 1.89], "O29": [9.45, 2.21, 8.17], "O30": [4.78, 4.81, 3.42], "O31": [7.71, 4.03, 3.76], "O32": [6.89, 4.81, 6.34], "O33": [3.09, 2.79, 7.92], "O34": [0.94, 1.02, 6.74], "O35": [7.64, 3.45, 0.33], "O36": [2.51, 5.75, 4.5], "O37": [10.19, -0.3, 8.95], "O38": [7.93, 9.89, 9.94], "O39": [8.47, 1.25, 4.09], "O40": [7.17, 4.47, 9.86], "O41": [9.7, 3.88, 11.03], "O42": [3.83, 0.64, 9.33], "O43": [7.16, 6.43, 2.04], "O44": [5.62, 9.14, 5.75], "O45": [0.48, 1.97, 9.48], "O46": [6.55, 2.37, 5.43], "O47": [9.89, 2.95, 1.48], "O48": [4.76, 4.96, 8.35], "O49": [11.25, 4.01, 7.08], "O50": [0.69, 6.78, 6.68], "O51": [2.0, 0.77, -0.49], "O52": [8.05, 7.11, 8.97], "O53": [5.71, 2.35, 10.27], "O54": [11.26, 1.35, 3.76], "O55": [1.95, -0.84, 8.53], "O56": [7.51, 0.28, 1.08], "O57": [3.42, 7.96, 6.87], "O58": [9.55, 10.2, 0.39], "O59": [0.28, 7.05, 3.86], "O60": [8.51, 6.8, -0.02], "O61": [8.97, 4.82, 8.13], "O62": [2.76, 0.8, 4.42], "O63": [4.92, 6.66, 5.15], "O64": [4.0, 4.26, 5.93], "O65": [10.4, 7.92, 9.88], "O66": [4.52, 8.95, 9.31], "O67": [2.79, 6.28, 10.58], "O68": [2.41, 8.95, 11.32], "O69": [0.91, 8.43, 1.08], "O70": [9.02, 3.35, 5.86], "O71": [3.8, 10.9, 1.83], "O72": [0.2, 5.91, 9.16], "O73": [5.77, 7.29, 7.58], "O74": [6.1, 0.27, 3.76], "O75": [1.98, 8.13, 9.0], "O76": [10.45, 9.96, 3.64], "O77": [1.57, 5.7, 2.08], "O78": [9.32, 1.36, 10.7], "O79": [4.89, 0.57, -0.14], "O80": [2.42, 5.34, 7.86], "O81": [9.3, 6.49, 4.73], "O82": [10.82, 4.25, 3.93], "O83": [3.54, 2.85, -0.38], "O84": [6.97, 9.04, -0.13], "O85": [8.25, 8.99, 5.14], "O86": [5.72, 2.57, 1.97], "O87": [-0.79, 8.85, 7.06], "O88": [5.74, 5.06, 0.31], "O89": [2.63, 7.98, 3.17], "O90": [1.11, 3.29, 0.37], "Si91": [7.08, 0.92, 4.85], "Si92": [2.23, 2.15, 0.32], "Si93": [10.29, 5.73, 3.76], "Si94": [9.19, 3.06, 0.0], "Si95": [7.47, 3.69, 5.36], "Si96": [4.91, 7.8, 6.26], "Si97": [8.21, -0.95, 0.35], "Si98": [8.7, 6.79, 1.59], "Si99": [3.6, 4.21, 7.48], "Si100": [6.42, 3.61, 10.97], "Si101": [4.05, 5.35, 4.75], "Si102": [7.13, 9.71, 6.02], "Si103": [10.17, 1.27, 9.29], "Si104": [1.81, 6.64, 3.36], "Si105": [4.61, 1.87, -1.09], "Si106": [2.7, 0.56, 2.85], "Si107": [0.77, 5.55, 7.69], "Si108": [9.69, 3.58, 7.34], "F109": [4.82, 1.84, 7.41]}}, "gap_in_hse06_ev": 6.01, "gap_in_r2scan_ev": 4.84, "levels": [{"charges": "0/−1", "above_valence_edge_in_hse06_ev": 0.58, "below_conduction_edge_in_hse06_ev": 5.43, "above_valence_edge_in_r2scan_ev": -0.14}], "vertical_levels": [{"from_charge": "0", "to_charge": "−1", "above_valence_edge_in_hse06_ev": 2.9, "below_conduction_edge_in_hse06_ev": 3.11}], "states_in_hse06": [{"charge": "0", "unpaired_electrons": 1, "carriers": "on or beside the defect", "lowest_of_the_charges_tried_at_fermi_levels": "below 0.58 eV", "formation_energy_in_hse06_ev": -0.16, "formation_energy_in_r2scan_ev": -0.51, "bonds_of_the_added_F": "Hf at 2.05 Å", "atoms_with_most_spin": [{"atom": "O32", "spin": 0.72, "from_the_added_atom_angstrom": 2.1, "bonds": "Si at 1.67, Hf at 2.21 Å"}, {"atom": "F109", "spin": 0.27}], "other_minima": [{"uncorrected_energy_over_this_in_hse06_ev": -0.37, "unpaired_electrons": 1, "carriers": "some trapped elsewhere in the film"}], "unpaired_electrons_tried_in_either_method": [1], "starts": {"HSE06": 2, "r²SCAN": 24}, "largest_force_ev_per_angstrom": 0.027, "relaxed_positions_of_atoms_that_moved_over_0.15_angstrom": {"O32": [6.83, 4.93, 6.11], "O40": [7.2, 4.58, 10.02], "O46": [6.5, 2.33, 5.29], "F109": [6.71, 3.5, 7.59]}}, {"charge": "−1", "unpaired_electrons": 0, "lowest_of_the_charges_tried_at_fermi_levels": "above 0.58 eV", "formation_energy_in_hse06_ev": 0.41, "formation_energy_in_r2scan_ev": -0.66, "correction_included_in_hse06_ev": 0.11, "bonds_of_the_added_F": "Hf at 1.95 Å", "other_minima": [{"uncorrected_energy_over_this_in_hse06_ev": 0.28, "unpaired_electrons": 0}], "unpaired_electrons_tried_in_either_method": [0], "starts": {"HSE06": 2, "r²SCAN": 15}, "largest_force_ev_per_angstrom": 0.031, "relaxed_positions_of_atoms_that_moved_over_0.15_angstrom": {"Hf14": [6.79, 5.26, 8.05], "O23": [5.5, 6.78, 10.14], "O31": [7.82, 3.96, 3.69], "O32": [6.97, 5.02, 6.06], "O40": [7.25, 4.66, 10.03], "F109": [6.66, 3.32, 7.9]}}]}